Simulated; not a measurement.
{"formula": "Rh2CuZn", "space_group": "C2/m", "property": "orbital make-up of the electronic states", "method": {"name": "r²SCAN, with Löwdin's projections of the states", "program": "our DFT code", "known_error": "In our tests on 61 crystals, our DFT code and VASP agreed within 0.05 eV on a centre and 1 point on a share nine times in ten, but another choice of orbitals often changes a share by 10 to 60% of itself, and typically moves a centre by 0.1 eV, or by 0.3 for an early metal's d and 0.7 for a metal's p."}, "notes": ["Our DFT code projects the states on free atoms' orbitals, made orthogonal by Löwdin's method, and our own script averages over energy, so counts and shares are approximate.", "A shell's centre is the mean energy of the middle 80% of its filled states, over all its element's atoms, and its marks are the means around their 10% and 90% points. Its count includes its share of the bonds, so a formally empty shell has one too.", "In our tests against measurement (in arXiv:1505.05245 and arXiv:2007.11150), r²SCAN put the d states of Zn and Cd 1.6 to 3.2 eV too high.", "Energies are from the Fermi level, and states are counted down to −12 eV, or −17 for Zn 3d. A shell may have gaps between its marks, so its centre is a mean and needn't be a level. Weight in a distant band can pull a mark far out, and the centre too.", "Densities of states are of both spins, and are converged to about 5%, except beside narrow peaks and in dips. Those at the Fermi level are averaged over about 0.1 eV, so beside a steep edge they take in its tail.", "The rest of the states lies in shells that aren't named, such as most elements' outer s, or in no orbital, as between the atoms. Most metals' empty p shells aren't projected on, so their neighbours' counts and shares take in part of that weight."], "values": {"filled_shells": {"Rh 4d": {"electrons_per_atom": 8.4, "centre_eV": -2.43, "lower_mark_eV": -4.8, "upper_mark_eV": -0.4}, "Cu 3d": {"electrons_per_atom": 9.7, "centre_eV": -2.71, "lower_mark_eV": -4.1, "upper_mark_eV": -1.3}, "Zn 3d": {"electrons_per_atom": 10.0, "centre_eV": -7.18, "lower_mark_eV": -7.5, "upper_mark_eV": -6.4}}, "states_at_the_fermi_level_per_eV_per_atom": 0.83, "mean_states_per_eV_per_atom_in_ranges_from_the_fermi_level": {"−1.5 to 0 eV": 1.23, "−0.3 to 0 eV": 1.31, "0 to 0.3 eV": 0.55, "0 to 1.5 eV": 0.46}, "shares_at_the_fermi_level_percent": {"Rh 4d": 78, "Cu 3d": 10, "Zn 3d": 1, "the rest": 11}, "states_at_the_fermi_level_per_eV_per_atom_of_its_element": {"Rh 4d": 1.3, "Cu 3d": 0.32, "Zn 3d": 0.023}}, "structure": {"cell": {"a": 8.537, "b": 2.701, "c": 4.652, "beta": 100.8}, "sites": [["Rh", "4i", 0.2489, 0, 0.7519], ["Cu", "2a", 0, 0, 0], ["Zn", "2d", 0, 0.5, 0.5]], "relaxed_in": "r²SCAN", "starting_structure": "a calculated one from the Alexandria database"}, "ground_state": {"method": "r²SCAN", "program": "our DFT code", "energy_above_hull_meV_per_atom": 80, "magnetic_order": "none"}, "notes_on_the_results": {"notes": ["Within 1.5 eV of the Fermi level the density of states, per eV and atom and averaged over about 0.1 eV, is highest (1.44) at −0.25 eV. Within 1.5 eV of the Fermi level it is lowest (0.40) at the upper end of that range."]}, "run_times": {"this_property": ["Our DFT code, r²SCAN single point with density of states (4 atoms, 1,568 k-points, 9,375-point k-mesh for the density of states): 33 s on 16 vCPUs (AMD EPYC)."]}}